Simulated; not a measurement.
{"formula": "Li2CuH3", "space_group": "C2/c", "property": "relaxed structure and formation energy", "method": {"name": "r²SCAN", "program": "dft", "known_error": "On compounds other than oxides and halides in our tests, it missed measured formation enthalpies by 0.06 eV per atom and volumes by 1.6% on average. Its competing phases and elements may have used any of our builds. Put on one zero, their energies agreed within 0.13 meV per atom in nine of ten, but about one magnetic run in fifty ended in another state."}, "notes": ["A learned potential took the relaxation's first steps, and DFT finished it. No distortion of lower symmetry was looked for, except any that an order of spins or orbitals brings, so the crystal may be unstable against one.", "The hull is built from a list of measured and predicted phases of these elements, in the same method. Most of those were relaxed by a learned potential and then loosely by DFT, which in a few left the potential's cell as it was.", "In our tests the cohesive energies of 22 transition metals missed by 0.4 eV per atom on average, and a compound carries its elements' errors in proportion.", "The formation energy leaves out zero-point energy, which matters with so much hydrogen.", "A label such as Li1 counts that element's sites, in the structure's order.", "The formation energy is relative to bcc Li, fcc Cu and H₂ molecules.", "Our list of phases has no other structure of this formula, so none was compared.", "The gap in r²SCAN is typically 20 to 30% too narrow, by our tests."], "values": {"formation_energy_eV_per_atom": -0.299, "energy_above_hull_meV_per_atom": 14, "cohesive_energy_eV_per_atom": 2.64, "band_gap_eV": 2.03, "gap_is_direct": false, "least_direct_gap_eV": 2.29, "density_g_per_cm3": 2.55, "volume_Å3_per_atom": 8.74, "magnetic_order": "none", "dimensions_of_bonding": 3, "is_polar": false, "nearest_neighbours_Å": {"Cu–H": 1.6, "Li–H": 1.98}, "neighbours": {"Li1": "6 H at 1.98 to 2.30 Å", "Li2": "5 H at 1.98 to 2.31 Å", "Cu": "4 H at 1.60 to 1.65 Å, 2 Li at 2.58 and 2.60 Å and 1 Cu at 2.60 Å [CuH₄ tetrahedron, angles 100 to 131°]", "H1": "2 Cu at 1.64 Å (105° apart) and 4 Li (2 at 2.28 and 2 at 2.31 Å)", "H2": "2 Cu at 1.65 Å (167° apart) and 4 Li (2 at 2.22 and 2 at 2.30 Å)", "H3": "1 Cu at 1.60 Å and 3 Li (1 at 1.98 and 2 at 2.01 Å)", "H4": "1 Cu at 1.61 Å and 4 Li at 1.98 to 2.21 Å"}, "shortest_distances_of_other_pairs_Å": {"Li–Li": 2.77}, "lowest_mixture_of_other_formulas": [{"formula": "LiH", "space_group": "Fm-3m", "share_of_atoms": 0.667, "formation_energy_eV_per_atom": -0.468, "structure_is_from": "the Materials Project"}, {"formula": "Cu", "share_of_atoms": 0.167}, {"formula": "H2", "share_of_atoms": 0.167}], "energy_above_that_mixture_meV_per_atom": 14}, "structure": {"cell": {"a": 4.793, "b": 8.76, "c": 9.998, "beta": 92.4}, "sites": [["Li", "8f", 0.2128, 0.1073, 0.426], ["Li", "8f", 0.2449, 0.3016, 0.1413], ["Cu", "8f", 0.2131, 0.4982, 0.3344], ["H", "4e", 0, 0.6118, 0.25], ["H", "4e", 0, 0.9776, 0.25], ["H", "8f", 0.1693, 0.3274, 0.3872], ["H", "8f", 0.1977, 0.1077, 0.0414]], "relaxed_in": "r²SCAN", "before_relaxation": {"source": "a calculated one from the Alexandria database", "space_group": "C2/c", "cell": {"a": 4.825, "b": 8.794, "c": 10.009, "beta": 92.33}, "sites": [["Li", "8f", 0.2119, 0.1087, 0.4251], ["Li", "8f", 0.2453, 0.3026, 0.1407], ["Cu", "8f", 0.2123, 0.4994, 0.3356], ["H", "4e", 0, 0.6149, 0.25], ["H", "4e", 0, 0.9769, 0.25], ["H", "8f", 0.1669, 0.3269, 0.3879], ["H", "8f", 0.1945, 0.1094, 0.0396]]}}, "notes_on_the_results": {"notes": ["Through its 6 H, Li1 shares edges with 4 Li and 3 Cu, and corners with 8 Li (Li–H–Li 89 to 178°) and 2 Cu. Through its 5 H, Li2 shares edges with 4 Li and 1 Cu, and corners with 6 Li (Li–H–Li 89 to 171°) and 5 Cu. Through its 4 H, Cu shares edges with 4 Li, and corners with 7 Li and 2 Cu (Cu–H–Cu 105 to 167°).", "The relaxed crystal is itself among the listed phases, one from Alexandria.", "No moments survive from a start with parallel spins.", "The band gap is indirect, from Γ to the zone-boundary point k = (0, 1, 0). The least direct gap lies at the zone-boundary point k = (0, 1, 0). Here k is in the reciprocal axes of the conventional cell."]}, "run_times": {"relaxation_and_ground_state": ["The learned potential PET-MAD, first guess at the structure, which DFT may not use (24 atoms): 10 s on 4 vCPUs (AMD EPYC).", "r²SCAN single point (24 atoms, 48 k-points, spin-polarised): 23 s on 4 vCPUs (Intel Xeon).", "r²SCAN single point (24 atoms, 240 k-points): 11 s on 16 vCPUs (Intel Xeon).", "r²SCAN relaxation (24 atoms, 48 k-points, 6 steps): 4 s on 16 vCPUs (AMD EPYC).", "r²SCAN single point with band energies (24 atoms, 50 k-points, bands at 104 k-points): 10 s on 16 vCPUs (Intel Xeon).", "r²SCAN single point with band energies (24 atoms, 50 k-points, bands at 10 k-points): 12 s on 4 vCPUs (Intel Xeon).", "Together these used 9.7 vCPU-minutes."]}}